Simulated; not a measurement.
{"formula": "K3Ni2F7", "space_group": "I4/mmm", "property": "dielectric response", "method": {"name": "r²SCAN+U (U = 2.4 eV on Ni) finite displacements for the vibrations and the Born charges, by forces and Berry phases, and HSE06 perturbation theory for the electronic permittivity, at 0 K, in its magnetic order and averaged over that order's domains", "program": "dft", "known_error": "In our tests of this method on magnetic insulators in which HSE06 gave a value, most of them with a U, the electronic permittivity was typically 5% from the measured one (12 crystals, whose mean errors reached 10%), and the static one typically 7% (15, many measured at room temperature, whose mean errors reached 21%)."}, "notes": ["Perturbation theory here doesn't take r²SCAN with spin, so the electronic permittivity is HSE06's, on the same structure.", "The indices and the reflectance, at normal incidence, hold well below the gap and above the vibrations, and the polarisability is by Clausius and Mossotti's relation. A single permittivity is a mean over directions, and the single index and the reflectance follow from the mean electronic permittivity. The principal indices are listed lowest first, and the birefringence is their spread.", "Tensors have x along a and y in the plane of a and b, and a Born tensor is that of the atom at its site's listed position, with a row for each direction of the field. An element's sites are numbered in the structure's order.", "The listed frequencies are harmonic, at Γ and transverse, with each degenerate set given once. Stability away from Γ wasn't calculated.", "The remaining notes are on the crystal's structure and ground state.", "In our tests on five chlorides and bromides, the gap in r²SCAN with a U was up to 1.5 eV too narrow. We have tested no fluoride, whose gap may be several eV too narrow.", "r²SCAN+U can choose the wrong magnetic order, or give one to a crystal that really has none."], "values": {"static_permittivity": 5.98, "electronic_permittivity": 2.17, "ionic_permittivity": 3.81, "refractive_index": 1.47, "principal_refractive_indices": [1.468, 1.478, 1.478], "birefringence": 0.01, "reflectance_below_the_gap": 0.037, "electronic_polarisability_Å3_per_formula_unit": 11.4, "static_permittivity_tensor": [[6.42, 0, 0], [0, 6.42, 0], [0, 0, 5.11]], "electronic_permittivity_tensor": [[2.18, 0, 0], [0, 2.18, 0], [0, 0, 2.15]], "born_charges_e": [{"site": "K1", "mean": 1.17, "tensor": [[1.2, 0, 0], [0, 1.2, 0], [0, 0, 1.12]]}, {"site": "K2", "mean": 1.19, "tensor": [[1.15, 0, 0], [0, 1.15, 0], [0, 0, 1.26]]}, {"site": "Ni", "mean": 2.1, "tensor": [[2.15, 0, 0], [0, 2.15, 0], [0, 0, 1.99]]}, {"site": "F1", "mean": -1.08, "tensor": [[-0.82, 0, 0], [0, -0.82, 0], [0, 0, -1.62]]}, {"site": "F2", "mean": -1.11, "tensor": [[-0.93, 0, 0], [0, -0.93, 0], [0, 0, -1.48]]}, {"site": "F3", "mean": -1.11, "tensor": [[-1.74, 0, 0], [0, -0.83, 0], [0, 0, -0.76]]}], "infrared_active_frequencies_cm-1": [107, 135, 157, 166, 170, 195, 242, 270, 387, 448, 459], "permittivity_that_each_adds": [0.07, 1.51, 0.35, 0.08, 0.18, 0.0, 0.81, 0.19, 0.23, 0.36, 0.04], "other_optical_frequencies_cm-1": [69, 133, 147, 174, 189, 203, 206, 235, 301, 430, 447], "highest_polar_longitudinal_frequency_cm-1": 516}, "structure": {"cell": {"a": 4.015, "c": 21.018}, "sites": [["K", "2a", 0, 0, 0], ["K", "4e", 0, 0, 0.1845], ["Ni", "4e", 0, 0, 0.4038], ["F", "2b", 0, 0, 0.5], ["F", "4e", 0, 0, 0.3089], ["F", "8g", 0, 0.5, 0.095]], "relaxed_in": "r²SCAN+U (U = 2.4 eV on Ni)", "starting_structure": "a calculated one from the Materials Project"}, "ground_state": {"method": "r²SCAN+U", "program": "dft", "energy_above_hull_meV_per_atom": 0, "magnetic_order": "antiferromagnetic"}, "notes_on_the_results": {"notes": ["Of the 3.81 that the ions add to the mean permittivity, 1.51 comes from the vibration at 135 cm⁻¹ (kinetic energy 68% K, 18% F and 14% Ni), 0.81 from that at 242 cm⁻¹ (69% F and 31% Ni) and 0.36 from that at 448 cm⁻¹ (83% F and 17% Ni). The polar vibrations' mean frequency, weighted by what each adds and taken over inverse squares, is 173 cm⁻¹.", "The lowest optical vibration's kinetic energy is 35% F, 34% K and 31% Ni, and the highest one's 92% F.", "The structure's symmetry forbids piezoelectricity.", "For comparison, the crystal was relaxed again and calculated wholly in PBEsol, with a U of 6.2 eV on Ni. Its volume there is 0.2% smaller. Its gap on the k-mesh is then 5.32 eV. That gives a mean electronic permittivity of 2.34 and a static one of 6.88, with the lowest vibration at 68 cm⁻¹. That relaxation, and any run in PBEsol with phonons or Berry phases, count in this record's times, but not in its values."]}, "run_times": {"this_property": ["r²SCAN+U finite-difference Γ-point phonons with their ground state (24 atoms, 32 k-points, spin-polarised): 2.1 min on 16 vCPUs (AMD EPYC).", "r²SCAN+U single point with Berry-phase polarisation, 17 runs (24 atoms, 4×4×4 k-mesh, spin-polarised): 11 to 36 s each on 16 vCPUs, summing to 6.5 min.", "HSE06 single point (24 atoms, 15 k-points, spin-polarised): 23 s on 16 vCPUs (AMD EPYC).", "HSE06 DFPT permittivity and Born charges with their ground state (24 atoms, 15 k-points, further k-points of its own for the field's response, spin-polarised): 3.1 min on 32 vCPUs (AMD EPYC).", "PBEsol+U single point (24 atoms, 32 k-points, spin-polarised): 16 s on 4 vCPUs (AMD EPYC).", "PBEsol+U single point (24 atoms, 160 k-points, spin-polarised): 16 s on 16 vCPUs (AMD EPYC).", "PBEsol+U relaxation (24 atoms, 32 k-points, spin-polarised, 5 steps): 12 s on 16 vCPUs (AMD EPYC).", "PBEsol+U single point with band energies, 3 runs (24 atoms, 160 k-points, spin-polarised): from 20 s (bands at 15 k-points) to 27 s (bands at 64 k-points) on 16 vCPUs (AMD EPYC), summing to 68 s.", "PBEsol+U DFPT Γ-point phonons, permittivity and Born charges with their ground state (24 atoms, 36 k-points, further k-points of its own for the field's response, spin-polarised): 1.8 min on 16 vCPUs (AMD EPYC).", "Together these used 5.0 vCPU-hours."]}}